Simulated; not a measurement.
{"material": "amorphous Sn₅₂In₄₈ oxide", "family": "amorphous oxide semiconductors", "design": {"base": "In", "second": "Sn", "second_percent": 52, "third": null, "third_percent": 0, "fourth": null, "fourth_percent": 0}, "nominal_atomic_percent": {"In": 17.39, "O": 63.77, "Sn": 18.84}, "method": "One cell of this glass, which learned potentials quenched from the melt and DFT then relaxed. One cell's values scatter about the glass's. Springs kept the hot anions from pairing. So fast a quench leaves more disorder than a real glass has, and the composition may really crystallise or unmix. VASP then calculated the cells in r²SCAN+rVV10 at one k-point, without spin. A cell counts as relaxed if no force is over 0.15 eV/Å. A learned potential proposes how the ions follow a strain or a field, and directions in which it slides are pinned. That can leave one cell's modulus a fifth too high. The moduli are Voigt's averages, an upper bound. Neighbours are counted within 1.32 times the cation's usual distance to its three nearest anions, and their means are over the cations. The mean bond length averages each kind of bond's median. The formation energy is from the elements' crystals and molecules, whose runs had their own cutoff and k-meshes, with no correction. The electrons' responses are plain r²SCAN's. The spectrum is of independent electrons on a finer mesh, with the empty bands raised by HSE06's shift. Tauc's line is fitted where α is 30,000 to 200,000 per cm, and no gap is given where it ends well below the cells' lowest transitions. The index is at 633 nm, from ε∞ in a finite field, with that spectrum's dispersion.", "check_against_measurements": {"summary": "Against measurements on dense films and bulk glasses of oxides and oxynitrides, this method's mean error, and its root-mean-square error in a change, were: density 1% low and 5% (45 cases); Young's modulus 18% low and 21% (29 cases); index 1% high and 3% (34 cases); dielectric constant κ 3% low and 37% (76 cases); Tauc gap 13% low and 23% (31 cases, and 1 with no value). Over amorphous materials of all sorts, they were 1% high and 2% for 50 bond lengths, and 1% high and 13% for 53 coordination numbers. No formation energy or thermal conductivity was compared.", "properties": {"density": {"bar": "met", "least_change_taken_as_resolved": "12%"}, "Young's modulus": {"bar": "missed, with an error in a change of 21% (23% among films), against a bar of 11% and 64% for predicting no change", "least_change_taken_as_resolved": "26%"}, "refractive index": {"bar": "missed, with an error in a change of 4.1% among films, against a bar of 3.5% and 19% for predicting no change", "least_change_taken_as_resolved": "7%"}, "dielectric constant κ": {"bar": "missed, with an error in a change of 37% (45% among films), against a bar of 15% and 90% for predicting no change", "least_change_taken_as_resolved": "57%"}, "mean bond length": {"bar": "missed, with an error in a change of 2.7% among films, against a bar of 2% and 22% for predicting no change", "least_change_taken_as_resolved": "4%"}, "mean coordination number": {"bar": "missed, with an error in a change of 13% (15% among films), against a bar of 10% and 69% for predicting no change", "least_change_taken_as_resolved": "17%"}}}, "atoms_in_the_cell": {"In": 18, "O": 65, "Sn": 19}, "density_g_per_cm3": 6.743, "youngs_modulus_gpa": 138.101, "mean_coordination": 5.946, "mean_bond_length_angstrom": 2.118, "formation_energy_ev_per_atom": -1.783, "bulk_modulus_gpa": 122.574, "shear_modulus_gpa": 52.621, "failures": [], "structure_from_the_learned_potential": {"cubic_cell_side_angstrom": 10.985, "positions_angstrom": {"In": [[8.673, 6.977, 4.874], [4.726, 3.363, 1.992], [6.446, 6.732, 2.604], [0.631, 10.247, 5.159], [3.251, 8.233, 3.082], [2.384, 5.74, 1.46], [0.498, 0.588, 2.062], [2.016, 2.946, 10.407], [3.609, 5.695, 8.35], [4.893, 10.617, 0.593], [9.97, 4.683, 2.542], [7.796, 2.165, 1.686], [7.524, 10.106, 3.398], [5.159, 6.703, 10.921], [0.855, 4.118, 7.509], [6.771, 5.47, 7.763], [9.451, 2.263, 8.8], [8.196, 7.685, 10.182]], "O": [[9.429, 0.911, 2.043], [3.681, 7.866, 8.016], [5.999, 5.021, 1.193], [1.349, 8.01, 5.919], [6.41, 2.836, 3.068], [2.355, 6.342, 3.542], [8.412, 0.243, 5.078], [5.538, 5.163, 9.489], [9.284, 8.074, 8.387], [3.653, 1.454, 5.175], [2.582, 10.255, 10.972], [2.138, 5.407, 6.194], [5.287, 1.681, 7.51], [8.858, 9.127, 1.944], [1.934, 10.521, 6.809], [2.804, 9.825, 4.427], [8.35, 1.412, 10.467], [10.003, 7.154, 0.264], [8.177, 5.587, 3.296], [7.716, 5.413, 5.967], [6.077, 2.601, 0.032], [8.972, 3.174, 3.708], [0.454, 4.907, 0.989], [4.465, 10.238, 7.079], [10.905, 3.606, 9.481], [7.963, 0.954, 7.813], [1.9, 2.586, 6.52], [5.838, 10.958, 4.458], [4.605, 8.706, 10.365], [0.168, 1.293, 4.659], [10.385, 0.306, 8.684], [2.541, 4.043, 8.769], [2.154, 1.37, 2.998], [5.562, 10.929, 9.637], [8.749, 3.939, 0.857], [4.864, 5.181, 6.784], [3.025, 6.424, 10.344], [6.983, 0.045, 1.512], [6.523, 7.468, 8.74], [0.437, 9.717, 3.121], [1.123, 8.908, 9.029], [6.99, 9.757, 7.118], [1.7, 7.849, 1.267], [0.516, 4.231, 4.119], [10.146, 9.424, 6.444], [4.525, 9.689, 2.4], [3.12, 3.921, 0.862], [0.437, 6.08, 8.596], [7.226, 8.15, 4.05], [10.065, 3.014, 6.9], [0.788, 1.488, 0.172], [3.437, 3.876, 3.879], [10.525, 6.875, 3.315], [7.381, 2.579, 5.764], [10.785, 10.029, 0.38], [5.638, 5.36, 4.011], [2.423, 1.244, 9.011], [8.067, 9.755, 9.876], [4.12, 7.559, 5.053], [10.283, 6.444, 6.079], [7.486, 3.405, 8.813], [6.855, 7.578, 0.754], [4.442, 1.28, 1.83], [8.45, 5.612, 9.659], [4.286, 6.851, 1.884]], "Sn": [[3.93, 5.514, 5.025], [4.014, 0.332, 3.555], [7.187, 4.114, 4.433], [10.417, 5.409, 10.281], [0.05, 7.798, 7.532], [5.496, 9.16, 8.483], [7.115, 4.341, 10.65], [1.92, 2.665, 4.518], [8.787, 10.642, 0.527], [1.023, 10.922, 9.819], [10.719, 8.34, 1.791], [8.862, 10.035, 7.951], [0.833, 6.174, 4.803], [3.238, 1.112, 7.158], [3.182, 8.88, 6.284], [6.59, 0.675, 6.171], [2.557, 8.362, 10.345], [6.521, 1.634, 9.25], [9.387, 2.026, 5.284]]}}, "structure_relaxed_by_dft": {"cubic_cell_side_angstrom": 10.971, "positions_angstrom": {"In": [[8.66, 6.987, 4.903], [4.717, 3.368, 2.003], [6.44, 6.734, 2.609], [0.617, 10.242, 5.152], [3.247, 8.227, 3.068], [2.374, 5.721, 1.466], [0.502, 0.593, 2.047], [2.025, 2.932, 10.384], [3.597, 5.692, 8.336], [4.9, 10.613, 0.592], [9.95, 4.689, 2.544], [7.787, 2.164, 1.686], [7.498, 10.088, 3.392], [5.148, 6.693, 10.907], [0.853, 4.116, 7.504], [6.763, 5.452, 7.756], [9.445, 2.255, 8.787], [8.186, 7.678, 10.17]], "O": [[9.424, 0.916, 2.034], [3.707, 7.858, 7.973], [5.999, 5.015, 1.198], [1.354, 7.994, 5.913], [6.405, 2.834, 3.068], [2.352, 6.341, 3.543], [8.403, 0.233, 5.071], [5.521, 5.152, 9.476], [9.281, 8.058, 8.383], [3.658, 1.461, 5.167], [2.572, 10.247, 0.013], [2.139, 5.405, 6.199], [5.277, 1.69, 7.505], [8.834, 9.114, 1.946], [1.928, 10.51, 6.798], [2.797, 9.82, 4.41], [8.34, 1.414, 10.445], [9.998, 7.148, 0.265], [8.171, 5.597, 3.307], [7.713, 5.405, 5.967], [6.056, 2.594, 0.024], [8.963, 3.168, 3.698], [0.446, 4.901, 1.0], [4.465, 10.238, 7.055], [10.893, 3.599, 9.47], [7.953, 0.95, 7.793], [1.889, 2.578, 6.516], [5.826, 10.947, 4.445], [4.589, 8.696, 10.349], [0.165, 1.299, 4.649], [10.375, 0.293, 8.656], [2.557, 4.019, 8.747], [2.152, 1.374, 2.989], [5.562, 10.909, 9.618], [8.744, 3.942, 0.851], [4.864, 5.166, 6.773], [3.004, 6.413, 10.327], [6.973, 0.051, 1.506], [6.519, 7.452, 8.721], [0.433, 9.712, 3.115], [1.147, 8.888, 9.015], [6.97, 9.73, 7.103], [1.691, 7.838, 1.279], [0.516, 4.231, 4.112], [10.118, 9.388, 6.417], [4.54, 9.669, 2.392], [3.111, 3.907, 0.863], [0.451, 6.074, 8.611], [7.207, 8.142, 4.072], [10.048, 3.01, 6.888], [0.779, 1.486, 0.157], [3.425, 3.875, 3.875], [10.508, 6.879, 3.326], [7.355, 2.576, 5.751], [10.766, 10.007, 0.369], [5.628, 5.343, 3.999], [2.444, 1.221, 9.007], [8.053, 9.748, 9.855], [4.129, 7.555, 5.038], [10.275, 6.417, 6.095], [7.479, 3.407, 8.791], [6.847, 7.57, 0.754], [4.443, 1.286, 1.824], [8.441, 5.601, 9.648], [4.277, 6.832, 1.881]], "Sn": [[3.927, 5.513, 5.021], [4.005, 0.335, 3.542], [7.18, 4.113, 4.431], [10.396, 5.393, 10.278], [0.063, 7.78, 7.532], [5.481, 9.139, 8.467], [7.1, 4.335, 10.638], [1.911, 2.663, 4.515], [8.775, 10.631, 0.52], [1.026, 10.904, 9.796], [10.695, 8.331, 1.798], [8.843, 10.012, 7.925], [0.83, 6.17, 4.804], [3.236, 1.111, 7.147], [3.186, 8.878, 6.259], [6.57, 0.672, 6.161], [2.547, 8.352, 10.369], [6.511, 1.638, 9.229], [9.366, 2.02, 5.279]]}}, "run_times": ["melt and quench on the learned potential PET-MAD-S 1.6 (with VASP's single points, to correct its pressure), 5 runs (102 atoms): 2,752 to 5,753 s each on 16 vCPUs (AMD EPYC, Intel Xeon).", "r²SCAN+rVV10 relaxation in VASP, 6 runs (97 to 102 atoms): 732 to 2,543 s each on 16 vCPUs (AMD EPYC, Intel Xeon).", "r²SCAN response to a field in VASP, 4 runs (97 to 102 atoms): 1,375 to 3,496 s each on 16 vCPUs (AMD EPYC, Intel Xeon).", "r²SCAN+rVV10 force constants in VASP, 4 runs (97 to 102 atoms): 1,013 to 1,271 s each on 16 vCPUs (AMD EPYC).", "r²SCAN+rVV10 elastic constants in VASP, 6 runs (97 to 102 atoms): 1,346 to 2,255 s each on 16 vCPUs (AMD EPYC, Intel Xeon).", "HSE06 levels in VASP, 4 runs (97 to 102 atoms): 249 to 421 s each on 16 vCPUs (AMD EPYC, Intel Xeon).", "r²SCAN optical spectrum in VASP, 4 runs (97 to 102 atoms): 1,239 to 2,170 s each on 16 vCPUs (AMD EPYC, Intel Xeon).", "melt and quench on the learned potential PET-MAD-S 1.6 (97 atoms): 3,631 s on 16 vCPUs (Intel Xeon)."]}